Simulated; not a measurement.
{"formula": "Na3AlF6", "space_group": "P2_1/c", "property": "relaxed structure and ground state", "method": {"name": "MS2", "program": "VASP 6.6.1", "in_general": "The crystal is relaxed with density functional theory in VASP, a plane-wave PAW code, using MS2, a meta-GGA functional, with spin. DFT starts from a learned potential's guess (PET-MAD or PET-OMat) where that lies near the starting structure, and from the starting structure too where the guess goes far. A few collinear magnetic orders are tried wherever a moment survives, and the relaxation keeps the starting symmetry unless such an order lowers it. All this is at 0 K, for perfectly ordered crystals, without zero-point energy, spin–orbit coupling, a Hubbard U or long-range dispersion forces. VASP gives the energies, forces and stresses, and our own optimiser moves the atoms and the cell, with the stress corrected for the finite cutoff. In our tests, runs on one structure settled in states up to 0.17 eV per atom apart, and volumes were up to 8% too small."}, "values": {"volume_Å3_per_atom": 11.59, "density_g_per_cm3": 3.01, "formation_energy_eV_per_atom": -3.13, "band_gap_eV": 7.41, "least_direct_gap_eV": 7.47, "magnetic_order": "none"}, "structure": {"cell": {"a": 5.368, "b": 5.587, "c": 9.393, "beta": 124.63}, "sites": [["Na", "2a", 0, 0, 0], ["Na", "4e", 0.2286, 0.0562, 0.7464], ["Al", "2d", 0.5, 0, 0.5], ["F", "4e", 0.178, 0.176, 0.4514], ["F", "4e", 0.2668, 0.7317, 0.4321], ["F", "4e", 0.3908, 0.0492, 0.2805]], "relaxed_in": "MS2", "starting_structure": "a measured one from the Crystallography Open Database", "before_relaxation": {"space_group": "P2_1/c", "cell": {"a": 5.405, "b": 5.593, "c": 9.448, "beta": 124.71}, "sites": [["Na", "2a", 0, 0, 0], ["Na", "4e", 0.2344, 0.052, 0.7482], ["Al", "2d", 0.5, 0, 0.5], ["F", "4e", 0.1785, 0.1765, 0.453], ["F", "4e", 0.2715, 0.7285, 0.4362], ["F", "4e", 0.3848, 0.0436, 0.2818]]}}, "measured": ["Measured at an unlisted temperature: a = 5.405 Å, b = 5.593 Å, c = 9.448 Å and β = 124.71° (Ross et al., Journal of Solid State Chemistry, 2003; COD 9012281). The relaxed volume is 1.3% smaller. In the measured cell, the relaxed fractional coordinates put every atom within 0.06 Å of its measured place."], "notes_on_the_results": {"notes": ["Relaxed Na₃AlF₆: space group P2_1/c, 20 atoms in the primitive cell, 11.59 Å³ per atom, 3.01 g/cm³", "Neighbours: Na1 has 6 F (2 at 2.21 and 4 at 2.27 Å) [NaF₆ octahedron, angles 85 to 95°]. Na2 has 8 F at 2.27 to 2.85 Å [1 more F at 3.24 Å]. Al has 6 F (2 at 1.81 and 4 at 1.82 Å) [AlF₆ octahedron]. F1 has 1 Al at 1.81 Å and 4 Na at 2.21 to 2.71 Å. F2 has 1 Al at 1.82 Å and 4 Na (3 at 2.27 to 2.49 and 1 at 2.85 Å). F3 has 1 Al at 1.82 Å and 3 Na (2 at 2.27 and 1 at 2.32 Å). The shortest Na–Na distance is 3.13 Å and Na–Al 3.16 Å.", "Formation energy: −3.130 eV per atom, from bcc Na (space group Im-3m), fcc Al (space group Fm-3m) and F₂ molecules.", "Magnetism: no moments survive from a start with parallel spins.", "Band gap (MS2): 7.41 eV, indirect, from the zone-boundary point k = (0.5, 0, 0) to Γ. The least direct gap is 7.47 eV, at Γ. Here k is in the reciprocal axes of the conventional cell."]}, "run_times": {"this_calculation": ["VASP, MS2 single point (20 atoms, 24 k-points, spin-polarised, light settings): 3.6 min on 4 vCPUs (AMD EPYC).", "VASP, MS2 single point (20 atoms, 96 k-points): 2.3 min on 16 vCPUs (AMD EPYC).", "The learned potential PET-OMat, finite-difference Hessian to precondition DFT's relaxation (20 atoms): 11 s on 4 vCPUs (AMD EPYC).", "VASP, MS2 relaxation (20 atoms, 24 k-points, 3 steps): 2.7 min on 16 vCPUs (Intel Xeon).", "VASP, MS2 single point with band energies (20 atoms, 36 k-points, bands at 117 k-points): 8.0 min on 16 vCPUs (AMD EPYC).", "Together these used 3.7 vCPU-hours."]}}